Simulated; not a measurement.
{"subject": "A step of wet etching: the Si–O bond of Si(CH₃)₃–OSi(OH)₃, attacked in water by water, helped by F⁻, with 3 further water molecules", "context": "The cluster is a free molecule that stands for one site of a silylated oxide or low-k film, with no lattice to hold it. The etchant is met in ammonium fluoride. Clusters and etchants are crossed systematically, so this needn't be a workable etch, and one step's rate isn't a film's etch rate.", "cluster_smiles": "C[Si:1](C)(C)[O:2][Si](O)(O)O", "etchant_smiles": "[OH2:3].[F-]", "numbered_atoms": "1 is the centre, 2 leaves it, and 3 or an atom like it attacks. Protons on N, O, S and halogens are free to move, so the names are of the starting forms.", "total_charge": -1, "method": {"search": "A learned potential (OrbMol-v2), with a correction for the solvent that we fitted to DFT, searched at random for the complexes, intermediates and saddles, with protons passing directly or by way of the other molecules. It kept only paths on which the named etchant breaks the named bond, though a water may bind the centre too, and which leave the cluster's other bonds whole. So an attack by another of the molecules, on another bond or on a capping group may be faster. Most of that search ran on a quicker network that we taught to copy the potential, which then refined the lowest. All structures are closed shells, so no path by way of radicals, or of the solid's own electrons and holes, was searched.", "structures_and_vibrations": "B3LYP-D4 in PySCF, in a C-PCM continuum of water with SMD's radii (but at least 2 Å for metals), then converged the lowest candidates, followed each saddle downhill to both its ends by relaxations in short steps, and gave the vibrations, by differences of its forces. Its basis is def2-SVP on H to F, and def2-TZVP on heavier atoms without the main groups' f functions, with diffuse functions on N, chalcogens and halogens. Every structure, vibration and energy here is from DFT or beyond. ", "energies": "Final energies are single points by PySCF, in the def2-TZVPD basis with density fitting, in SMD's continuum of water at 25 °C, with SMD18's radii for Br and I and at least 2 Å for each metal. Elements past Kr have def2's scalar-relativistic core potentials, and there is no other relativity, no spin–orbit coupling and no counterpoise correction. The second continuum is C-PCM, with 1.2 times the van der Waals radii (1.32 Å for H, and at least 2.4 Å for metals) and no surface tensions. The values in a vacuum are on the same structures. There most ions with two or more negative charges don't bind their last electrons, which only the basis holds in. CCSD(T) is a composite estimate of its basis limit in a vacuum, with ωB97M-V's solvation energy added: Hartree–Fock in quadruple zeta, MP2's correlation extrapolated from triple and quadruple zeta (both by PySCF), and Psi4's DLPNO-CCSD(T) less its local MP2 in triple zeta, with its normal cut-offs, but for a tight one on pairs and looser ones on triples. The bases are jun-cc-pV(n+d)Z for H, B to F and Al to Cl, cc-pwCVnZ for the d block, and aug-cc-pwCVnZ less its highest diffuse shell for the heavier p block, with core potentials from Cu on. The d block's outer cores and the heavier p block's d shells are correlated, and other cores are frozen. On 14 small reactions of ours, the local approximation was 0.014 eV (0.6% of their mean size) from canonical CCSD(T) on average, and at most 0.04 eV (3%), and bound every complex a little too weakly.", "charges_and_bond_orders": "Charges, Wiberg's bond orders (both in intrinsic atomic orbitals) and frontier levels are ωB97M-V's in SMD. Atoms are numbered by their lines in that point's own structure, and angles are in degrees.", "free_energies": "A free energy adds to each method's energy the zero-point and thermal terms of a rigid rotor and harmonic oscillator, with Grimme's free-rotor entropy for soft modes, at 1 mol/L. Each state is the lowest arrangement that was found for it, with no symmetry number or entropy of conformers, so values are for one bond. Changes of conformer and of hydrogen bonds, the moves of protons away from an intermediate's centre or within the reactants' and products' complexes, and a metal's uptake of water are all taken to be fast.", "barriers_and_rates": "The barrier is the largest rise in free energy along the path, from the separate reactants, their complex, or any intermediate that is reached before that rise's top. B3LYP-D4, with estimated thermal terms, judges which minima off the path are so reached. But where such a minimum seemed deep enough to raise the barrier, and its way in lay within about 30 kJ/mol of that top, ωB97M-V at 25 °C settles it for all methods. Every method's barrier is along the path that is lowest by ωB97M-V, which needn't be its own lowest. Rates are Eyring's, with no tunnelling or recrossing. The continuum is that of pure water at 25 °C at every temperature, which is a rough stand-in for a hot or concentrated bath, and its own entropy is counted in the energy. Bringing molecules together costs a gas's entropy here, so a barrier from the separate reactants probably grows too fast with temperature, by roughly 15 kJ/mol in 100 K, and these rates give no reliable activation energy."}, "known_errors": "These calculations missed their check against measurements, in every method. On 31 measured rates of molecules in water, ωB97M-V's barriers are 13 kJ/mol (17%) off on average, which is over a hundredfold in rate. It orders 49 of 53 clearly different pairs of molecules' rates rightly, but its differences are about as far off as the measured ones are large. Against 19 etch rates of Si, Ge and their compounds, each taken as one site's barrier, it's 27 kJ/mol (30%) off, and orders only 16 of 21 clear pairs rightly, so it doesn't predict selectivities. Its 22 activation energies are 30 kJ/mol (51%) too low on average. No molecule tested an oxidation, fluoride's attack on Si, or any bond of Si or Ge but Si–O, and nothing tested HfO₂, ZrO₂, a low-k film or any III–V compound but AlN. For Si–O bonds, ωB97M-V's barriers are 13 kJ/mol (19%) too high on average for four methylsiloxanes with H₃O⁺ and OH⁻, but 30 (30%) too low against six etch rates of silica. Water's own path also runs in such a bath, so a barrier above water's doesn't mean that this etchant slows the step. In our own tests, three new searches in place of the one, with an earlier and less thorough way of following them up, moved 102 barriers by 4 kJ/mol (6%) on average, 13 of them by over 10, and by at most 26. Converging and vibrating the structures again in a triple-zeta basis on every atom moved 21 smaller cases' barriers by 1.2 kJ/mol (1.4%) on average, and by at most 4. The forces leave out the grid's response. Adding it, on a finer grid, moved 34 structures' free energies by 0.3 kJ/mol on average (0.4% of a typical barrier), and by at most 3.", "separate_reactants": {"about": "The zero of every level is the cluster alone at 1 mol/L, and the etchant together with its waters at 1 mol/L, each in the continuum. The etchant's waters are arranged as in a further search, for forms with fewer hydrogen bonds, whose softer vibrations lower the free energy. ", "cluster": {"centre": "Si2", "centre's_charge": 1.6, "centre's_neighbours": [{"atoms": "Si2–O5", "group": "O(Si), which leaves", "length_ang": 1.676, "bond_order": 0.69, "charge": -1.01, "hydrogen_bonds_accepted": 0}, {"atoms": "Si2–C1", "group": "CH₃", "length_ang": 1.861, "bond_order": 0.84, "charge": -0.91, "angle_from_the_leaving_atom": 106}, {"atoms": "Si2–C3", "group": "CH₃", "length_ang": 1.864, "bond_order": 0.83, "charge": -0.92, "angle_from_the_leaving_atom": 108}, {"atoms": "Si2–C4", "group": "CH₃", "length_ang": 1.864, "bond_order": 0.83, "charge": -0.92, "angle_from_the_leaving_atom": 108}], "highest_filled_eV": -10.325, "lowest_empty_eV": 0.655, "imaginary_modes_counted_as_real_per_cm": ["32i"]}, "etchant_with_its_waters": {"molecules": "F⁻ + 4 H₂O", "highest_filled_eV": -11.175, "imaginary_modes_counted_as_real_per_cm": ["52i", "10i"]}}, "mechanism": "direct: no adduct of the new group was found to lie on the path", "lowest_path_found": [{"point": "the reactants' complex", "molecules": "Si₂C₃H₁₂O₄ + F⁻ + 4 H₂O", "free_energy_at_25_C_kJ_per_mol": {"ωB97M-V": 28.6, "PBE0-D3(BJ)": 21.5, "r²SCAN-D4": 16.8, "LC-ωPBE-D3(BJ)": 32.7, "ωB97M-V in C-PCM": 21.4}, "energy_without_thermal_terms_by_ωB97M-V_kJ_per_mol": -63.6, "centre": "Si2", "centre's_charge": 1.58, "centre's_neighbours": [{"atoms": "Si2–O5", "group": "O(Si), which leaves", "length_ang": 1.683, "bond_order": 0.69, "charge": -1.0, "hydrogen_bonds_accepted": 1}, {"atoms": "Si2–C1", "group": "CH₃", "length_ang": 1.865, "bond_order": 0.83, "charge": -0.91, "angle_from_the_leaving_atom": 108}, {"atoms": "Si2–C3", "group": "CH₃", "length_ang": 1.861, "bond_order": 0.84, "charge": -0.91, "angle_from_the_leaving_atom": 106}, {"atoms": "Si2–C4", "group": "CH₃", "length_ang": 1.863, "bond_order": 0.83, "charge": -0.91, "angle_from_the_leaving_atom": 109}]}, {"point": "saddle 1", "what": "Between the two ends of its descents, Si2–O10 forms, Si2–O5 breaks and H27 moves from O10 to F11.", "unstable_mode_per_cm": "99i", "that_mode_mostly_changes": ["Si2–O5"], "free_energy_at_25_C_kJ_per_mol": {"ωB97M-V": 129.6, "PBE0-D3(BJ)": 130.7, "r²SCAN-D4": 124.8, "LC-ωPBE-D3(BJ)": 136.8, "ωB97M-V in C-PCM": 123.6}, "energy_without_thermal_terms_by_ωB97M-V_kJ_per_mol": 44.2, "centre": "Si2", "centre's_charge": 1.53, "centre's_neighbours": [{"atoms": "Si2–O5", "group": "O(Si), which leaves", "length_ang": 2.306, "bond_order": 0.21, "charge": -1.03, "hydrogen_bonds_accepted": 2}, {"atoms": "Si2–C1", "group": "CH₃", "length_ang": 1.876, "bond_order": 0.84, "charge": -0.89, "angle_from_the_leaving_atom": 86}, {"atoms": "Si2–C3", "group": "CH₃", "length_ang": 1.878, "bond_order": 0.84, "charge": -0.88, "angle_from_the_leaving_atom": 86}, {"atoms": "Si2–C4", "group": "CH₃", "length_ang": 1.878, "bond_order": 0.85, "charge": -0.87, "angle_from_the_leaving_atom": 82}, {"atoms": "Si2–O10", "group": "OH", "length_ang": 1.814, "bond_order": 0.52, "charge": -0.83, "hydrogen_bonds_accepted": 1, "angle_from_the_leaving_atom": 176}], "other_changing_bonds": [{"atoms": "O10–H27", "length_ang": 1.362, "bond_order": 0.3}, {"atoms": "F11–H27", "length_ang": 1.035, "bond_order": 0.52}]}, {"point": "the products' complex", "molecules": "SiC₃H₁₀O + SiH₄O₄ + F⁻ + 3 H₂O", "free_energy_at_25_C_kJ_per_mol": {"ωB97M-V": 41.5, "PBE0-D3(BJ)": 35.7, "r²SCAN-D4": 27.8, "LC-ωPBE-D3(BJ)": 48.7, "ωB97M-V in C-PCM": 32.0}, "energy_without_thermal_terms_by_ωB97M-V_kJ_per_mol": -53.5, "centre": "Si2", "centre's_charge": 1.59, "centre's_neighbours": [{"atoms": "Si2–O5", "group": "OH(Si), which leaves", "length_ang": 3.851, "bond_order": 0, "charge": -0.93, "hydrogen_bonds_accepted": 1}, {"atoms": "Si2–C1", "group": "CH₃", "length_ang": 1.865, "bond_order": 0.83, "charge": -0.91}, {"atoms": "Si2–C3", "group": "CH₃", "length_ang": 1.867, "bond_order": 0.82, "charge": -0.91}, {"atoms": "Si2–C4", "group": "CH₃", "length_ang": 1.867, "bond_order": 0.83, "charge": -0.92}, {"atoms": "Si2–O10", "group": "OH", "length_ang": 1.68, "bond_order": 0.72, "charge": -0.89, "hydrogen_bonds_accepted": 1}]}], "barrier": {"at_25_C_kJ_per_mol": {"ωB97M-V": 129.6, "PBE0-D3(BJ)": 130.7, "r²SCAN-D4": 124.8, "LC-ωPBE-D3(BJ)": 136.8, "ωB97M-V in C-PCM": 123.6}, "range_over_the_methods_kJ_per_mol": 13.2, "that_range_as_percent_of_ωB97M-V's_barrier": 10, "by_ωB97M-V_it_runs": "from the separate reactants to saddle 1", "its_parts_by_ωB97M-V_kJ_per_mol": {"energy_in_a_vacuum": -18.6, "the_continuum": 62.8, "zero_point_energy": 14.3, "thermal_enthalpy": -9.0, "minus_T_times_entropy": 80.1}, "the_same_rise_by_the_structures'_B3LYP-D4_kJ_per_mol": 135.1}, "rates": [{"celsius": 25, "barrier_by_ωB97M-V_kJ_per_mol": 129.6, "log10_of_the_rate_per_second_with_1_mol_per_L_of_etchant": {"ωB97M-V": -9.9, "PBE0-D3(BJ)": -10.1, "r²SCAN-D4": -9.1, "LC-ωPBE-D3(BJ)": -11.2, "ωB97M-V in C-PCM": -8.9}, "log10_of_the_dilute_rate_constant_from_the_separate_reactants_by_ωB97M-V_L_per_mol_s": -9.9}, {"celsius": 80, "barrier_by_ωB97M-V_kJ_per_mol": 143.7, "log10_of_the_rate_per_second_with_1_mol_per_L_of_etchant": {"ωB97M-V": -8.4, "PBE0-D3(BJ)": -8.5, "r²SCAN-D4": -7.7, "LC-ωPBE-D3(BJ)": -9.5, "ωB97M-V in C-PCM": -7.5}}], "net_reaction": {"about": "That bond's reaction with the neutral reagent, between separate molecules in the continuum with no explicit water, each at 1 mol/L but for water, which is pure. Against eight measured equilibria, ωB97M-V's net reactions are 28 kJ/mol (109%) too favourable for the four in which HF replaces a borate's OH, and 6 (47%) off on average for the rest.", "smiles": "C[Si](C)(C)O[Si](O)(O)O + O >> C[Si](C)(C)O + O[Si](O)(O)O", "free_energy_at_25_C_kJ_per_mol": {"ωB97M-V": 5.7, "PBE0-D3(BJ)": 6.3, "r²SCAN-D4": 4.5, "LC-ωPBE-D3(BJ)": 8.5, "CCSD(T)": 6.8, "ωB97M-V in C-PCM": 5.8}, "energy_without_thermal_terms_by_ωB97M-V_kJ_per_mol": 23.9}, "other_saddles_or_held_points": {"about": "These are the structures' own B3LYP-D4 energies, with no thermal terms, above the reactants' complex. None is on the paths above.", "list": [{"between": ["the reactants' complex", "an adduct"], "is_a_saddle": true, "energy_kJ_per_mol": 87.5, "changing_bonds_ang": ["Si–F 2.18"]}, {"between": ["an adduct", "a side reaction's product"], "is_a_saddle": true, "energy_kJ_per_mol": 114.9, "changing_bonds_ang": ["Si–O 2.65"]}, {"between": ["the products' complex", "an adduct"], "is_a_saddle": true, "energy_kJ_per_mol": 145.7, "changing_bonds_ang": ["Si–O 2.30"]}, {"between": ["the reactants' complex", "an adduct"], "is_a_saddle": true, "energy_kJ_per_mol": 147.4, "changing_bonds_ang": ["Si–O 2.24", "F–H 1.12", "O–H 1.33", "O–H 1.12", "O–H 1.23"]}]}, "starts_in_the_search": 9330, "series": ["Si–OSi(OH)₃, with OH or CH₃ on the centre, in which what changes is the number of CH₃ groups on the centre", "Si(CH₃)₃–OSi(OH)₃ with each etchant"], "structures_ang": {"the separate cluster": ["C 0.528 1.488 2.069", "Si 0.647 0.422 0.548", "C 1.447 1.340 -0.864", "C 1.530 -1.180 0.903", "O -0.928 0.057 0.106", "Si -1.859 -0.747 -0.932", "O -2.754 -1.910 -0.203", "O -0.844 -1.360 -2.069", "O -3.027 0.198 -1.583", "H 0.018 0.955 2.888", "H -0.031 2.415 1.860", "H 1.535 1.771 2.421", "H 0.890 2.262 -1.099", "H 1.481 0.718 -1.773", "H 2.481 1.623 -0.605", "H 1.024 -1.739 1.708", "H 1.561 -1.822 0.007", "H 2.569 -0.990 1.221", "H -2.290 -2.606 0.285", "H -1.220 -1.874 -2.798", "H -2.757 0.979 -2.088"], "the reactants' complex": ["C 0.367 2.013 -3.023", "Si -0.268 0.618 -1.961", "C -2.110 0.417 -2.135", "C 0.632 -0.969 -2.345", "O 0.020 1.020 -0.352", "Si 1.294 1.383 0.616", "O 2.276 0.084 0.723", "O 2.174 2.634 0.014", "O 0.760 1.939 2.041", "O -1.433 -2.458 0.513", "F -0.713 0.492 3.502", "O 0.687 -1.610 4.016", "O 1.189 -2.249 1.386", "O -2.113 0.047 1.338", "H 1.456 2.138 -2.905", "H -0.119 2.966 -2.759", "H 0.164 1.808 -4.088", "H -2.482 -0.421 -1.525", "H -2.368 0.213 -3.187", "H -2.640 1.333 -1.825", "H 1.720 -0.847 -2.220", "H 0.441 -1.274 -3.387", "H 0.297 -1.782 -1.683", "H 1.860 -0.804 0.925", "H 2.610 2.514 -0.842", "H 0.185 1.362 2.639", "H -1.914 -3.118 1.033", "H -1.757 -1.580 0.847", "H 0.152 -0.779 3.857", "H 1.482 -1.316 4.485", "H 1.053 -2.086 2.352", "H 0.275 -2.359 1.031", "H -1.660 0.184 2.213", "H -1.514 0.487 0.704"], "saddle 1": ["C -1.921 -0.858 0.917", "Si -1.339 -0.170 -0.728", "C -1.664 1.660 -1.000", "C -0.092 -1.136 -1.746", "O 0.557 0.499 0.401", "Si 1.855 1.246 -0.160", "O 1.605 2.121 -1.547", "O 3.105 0.295 -0.636", "O 2.432 2.273 1.020", "O -2.750 -0.739 -1.715", "F -3.198 -3.064 -2.087", "O 3.765 -1.697 1.111", "O -0.082 1.979 2.528", "O 1.190 -1.586 1.919", "H -3.008 -0.699 1.012", "H -1.428 -0.403 1.786", "H -1.746 -1.946 0.953", "H -1.191 2.299 -0.243", "H -2.751 1.849 -0.980", "H -1.301 1.969 -1.994", "H -0.586 -1.836 -2.437", "H 0.526 -0.451 -2.346", "H 0.588 -1.705 -1.096", "H 0.847 2.723 -1.546", "H 3.408 -0.404 -0.005", "H 1.778 2.451 1.722", "H -3.000 -2.062 -1.921", "H -3.590 -0.311 -1.488", "H 4.324 -1.406 1.847", "H 2.846 -1.750 1.487", "H -0.750 2.624 2.254", "H 0.032 1.379 1.737", "H 0.637 -2.331 1.642", "H 0.904 -0.817 1.339"], "the products' complex": ["C 2.895 -0.924 0.381", "Si 1.337 -1.763 0.966", "C 1.613 -3.600 1.154", "C 0.712 -1.031 2.566", "O 0.218 0.488 -1.951", "Si 0.505 1.973 -1.324", "O 0.359 1.985 0.298", "O -0.503 3.044 -2.047", "O 2.042 2.376 -1.731", "O 0.187 -1.512 -0.232", "F -2.010 1.621 1.144", "O -2.997 2.539 -1.047", "O -2.607 0.085 -2.367", "O -2.339 -0.846 0.321", "H 3.192 -1.295 -0.614", "H 3.726 -1.123 1.078", "H 2.761 0.168 0.314", "H 2.380 -3.803 1.921", "H 1.954 -4.049 0.206", "H 0.684 -4.110 1.459", "H 0.545 0.054 2.469", "H 1.443 -1.194 3.375", "H -0.239 -1.499 2.870", "H -0.563 1.838 0.683", "H -1.451 2.986 -1.769", "H 2.375 3.245 -1.462", "H 0.296 -0.291 -1.327", "H -0.758 -1.343 0.049", "H -2.719 2.238 -0.132", "H -3.692 3.202 -0.927", "H -2.916 0.952 -2.027", "H -1.633 0.185 -2.384", "H -2.229 0.066 0.706", "H -2.568 -0.663 -0.616"]}, "run_times": ["search by a learned potential (OrbMol-v2) plus a model of solvation (34 atoms): 757 s on 32 vCPUs (AMD EPYC).", "convergence of saddles, with the descents to their ends, by B3LYP-D4 in C-PCM water, in PySCF, 5 runs (34 atoms): 456 to 1,213 s each on 16 vCPUs (AMD EPYC).", "relaxation of the lowest candidates by B3LYP-D4 in C-PCM water, in PySCF, 2 runs (34 atoms): 519 to 541 s each on 16 vCPUs (AMD EPYC).", "vibrations by B3LYP-D4 in C-PCM water, in PySCF, 3 runs (34 atoms): 855 to 1,147 s each on 32 vCPUs (AMD EPYC, Intel Xeon).", "search by a learned potential (OrbMol-v2) plus a model of solvation, 3 runs (13 to 21 atoms): 20 to 417 s each on 16 vCPUs (AMD EPYC, Intel Xeon).", "relaxation of the lowest candidates by B3LYP-D4 in C-PCM water, in PySCF (21 atoms): 327 s on 8 vCPUs (AMD EPYC).", "vibrations by B3LYP-D4 in C-PCM water, in PySCF (21 atoms): 338 s on 16 vCPUs (AMD EPYC).", "relaxation of the lowest candidates by B3LYP-D4 in C-PCM water, in PySCF, 4 runs (3 to 15 atoms): 17 to 125 s each on 4 vCPUs (AMD EPYC).", "vibrations by B3LYP-D4 in C-PCM water, in PySCF, 4 runs (3 to 15 atoms): 7 to 264 s each on 4 vCPUs (AMD EPYC).", "search by a learned potential (OrbMol-v2) plus a model of solvation, 2 runs (3 to 9 atoms): 10 to 208 s each on 4 vCPUs (AMD EPYC).", "def2-TZVPD single points in PySCF, in four functionals in SMD water, and in ωB97M-V also in C-PCM and a vacuum, 3 runs (34 atoms): 834 to 864 s each on 8 vCPUs (AMD EPYC, Intel Xeon).", "def2-TZVPD single points in PySCF, in four functionals in SMD water, and in ωB97M-V also in C-PCM and a vacuum, 5 runs (3 to 21 atoms): 18 to 441 s each on 4 vCPUs (AMD EPYC, Intel Xeon)."]}